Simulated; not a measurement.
{"formula": "FrUCl5", "space_group": "C2/m", "property": "magnetic ground state among collinear orders", "method": {"name": "r²SCAN+U (U = 1 eV on uranium)", "program": "dft", "known_error": "On oxides and halides of Ce and uranium we have tested it on only two measured magnets, which are too few to give its error."}, "notes": ["The moments are spins alone, and a site's is that within a sphere whose radius is about 0.4 of its atom's shortest bond.", "A label such as Cl3 counts that element's sites, in the structure's order.", "The values with spin–orbit coupling rest on a further run, with no atom moved and the spins started along c. All the others leave it out. A small change in an actinide's spin doesn't show that the coupling matters little.", "Nearly all the compounds of Fr from which the hull is built are copies of like elements' compounds, so a missing competing phase is likelier than usual.", "The moments on uranium are the spins alone, without the orbital moment, which opposes the spin and is usually as large or larger. The real moments on uranium, and their order, may be quite different, or they may vanish.", "In our tests on UO₂, CeO₂ and CeF₃, the gap in r²SCAN+U was about 1 to 3 eV too narrow (against the measured gaps in Chen and Kaltsoyannis, J. Phys. Chem. C 126, 11426, 2022; Lukens et al., Chemical Science, 2023; and Itoh et al., Journal of Luminescence, 2009).", "With spin–orbit coupling a gap in r²SCAN+U is usually too narrow, so it needn't be nearer the real one than the gap without."], "caution": "Some of these results are doubtful; see the notes after them.", "values": {"magnetic_order": "antiferromagnetic", "kind_of_order_is_decided_in_this_method": true, "net_moment_μB_per_formula_unit": 0.0, "site_moments_μB": {"U": [1.87, -1.87], "Cl3": [0.03, -0.03]}, "with_spin_orbit": {"sizes_of_spin_moments_μB": {"U": 1.77}}, "without_it_on_the_same_k_points": {"sizes_of_spin_moments_μB": {"U": 1.87}}, "list_of_orders_from_another_structure_or_filling": [{"order": "the ground state's order (spins opposed in all of the U–U pairs at 5.56 Å and half at 7.49 Å)", "energy_meV_per_magnetic_atom": -0.7}, {"order": "spins opposed in half of the U–U pairs at 5.56 Å and half at 7.49 Å", "energy_meV_per_magnetic_atom": -0.3}, {"order": "spins opposed in half of the U–U pairs at 5.56 Å and 3/4 at 7.49 Å", "energy_meV_per_magnetic_atom": -0.3}, {"order": "spins opposed in half of the U–U pairs at 5.56 Å and 1/4 at 7.49 Å", "energy_meV_per_magnetic_atom": -0.3}, {"order": "parallel spins", "energy_meV_per_magnetic_atom": 0}]}, "structure": {"cell": {"a": 11.922, "b": 5.51, "c": 7.826, "beta": 111.06}, "sites": [["Fr", "2a", 0, 0, 0], ["U", "2d", 0, 0.5, 0.5], ["Cl", "2c", 0, 0, 0.5], ["Cl", "4i", 0.3354, 0, 0.1747], ["Cl", "4i", 0.3471, 0, 0.6639]], "relaxed_in": "r²SCAN+U (U = 1 eV on uranium)", "starting_structure": "a guess, made by putting other elements into another crystal's structure, with its cell estimated from like compounds, by learned potentials and a fit to DFT's volumes"}, "ground_state": {"method": "r²SCAN+U", "program": "dft", "energy_above_hull_meV_per_atom": 18}, "notes_on_the_results": {"notes": ["By their coarse meshes of k-points, the list's energies can be several meV off.", "The runs in the list of orders had another structure, spin state or filling of the orbitals than the ground state, so their energies don't measure the coupling of its spins.", "The crystal's relaxation began in space group C2/c with 14 atoms in the primitive cell, and ended within 0.03 Å of the higher symmetry of space group C2/m.", "Spins are opposed in all of the U–U pairs at 5.51 Å and in half at 6.57 Å. The spins form alternating (110) layers, 4.9 Å apart. The pairs that Cl bridges at over 140° are U–Cl–U at 5.51 Å (180°), all opposed.", "This is the lowest state found from 14 collinear starts. The list's distances and energies, per U, are from rougher runs with fewer k-points, on the structure to which parallel spins first relaxed. With the two compared states relaxed and with the full k-points, this state lies 1.4 meV per U below parallel spins. The list leaves out further states, from 0.0 up.", "Parallel spins gain 121 meV per U by a distortion that changes the crystal's symmetry, to which an opposed order led, and the comparison allows for that. Much of that gain may come from another filling of the f orbitals, and not from the atoms' moves.", "The electrons with a U may settle in several states, and this is the lowest that a search found in this cell. The orbitals with a U have less symmetry than the starting structure, and the atoms were free to follow. An order of f orbitals can distort a crystal far more here than it really does."]}}